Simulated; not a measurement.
{"formula": "V4O5F7", "space_group": "P1", "property": "magnetic ordering temperature, exchange couplings and magnons", "method": {"name": "r²SCAN+U (U = 1 eV on V) fit to collinear orders' energies, with a classical Monte Carlo", "program": "The DFT code and UppASD 6.0.2", "known_error": "On oxides and fluorides with a U it was mostly too low, and came within a quarter of the measured ordering temperature for 7 of 9 in our first test but only 1 of 11 in a second, where it gave 0.1 to 2 times the measured one, and it was far too high for a ferromagnetic iodide."}, "notes": ["The couplings are from the energies of collinear orders, with the relaxed crystal held. 23 runs were made, in cells of up to 32 atoms. The k-meshes have 30 to 60 points.", "The magnons are from linear spin-wave theory without anisotropy.", "The Curie–Weiss temperature is much rougher than an ordering temperature, and can have the wrong sign where couplings compete.", "A coupling's neighbours are the number of such pairs that an atom of its first site has, on average.", "With the same couplings, quantum spins S would have mean-field and Curie–Weiss temperatures (S + 1)/S times as large as these classical ones.", "With a U the couplings and magnons may still be too strong. Classical spins order too low, which can hide that in the temperature.", "An element's sites are numbered as they come in the structure.", "The remaining notes are on the crystal's structure and ground state.", "In our tests on five chlorides and bromides, the gap in r²SCAN with a U was up to 1.5 eV too narrow. We have tested no fluoride, whose gap may be several eV too narrow.", "r²SCAN+U can choose the wrong magnetic order, or give one to a crystal that really has none.", "A U can give moments to a compound with one d electron that really has none, as it does the metal SrVO₃, and VO₂, whose ions really pair."], "caution": "Some of these results are doubtful; see the notes after them.", "structure": {"cell": {"a": 5.098, "b": 5.27, "c": 8.97, "alpha": 73.26, "beta": 73.6, "gamma": 61.19}, "sites": [["V", "1a", 0, 0, 0], ["V", "1a", 0.1978, 0.258, 0.2529], ["V", "1a", 0.4217, 0.5326, 0.4969], ["V", "1a", 0.73, 0.7805, 0.7587], ["O", "1a", 0.0652, 0.6838, 0.588], ["O", "1a", 0.0667, 0.1113, 0.1708], ["O", "1a", 0.355, 0.8477, 0.9167], ["O", "1a", 0.3872, 0.4395, 0.3476], ["O", "1a", 0.8478, 0.9233, 0.8522], ["F", "1a", 0.4418, 0.8914, 0.3847], ["F", "1a", 0.5045, 0.1549, 0.6282], ["F", "1a", 0.5549, 0.2053, 0.0936], ["F", "1a", 0.5602, 0.6092, 0.6661], ["F", "1a", 0.885, 0.3504, 0.4332], ["F", "1a", 0.9267, 0.3872, 0.8755], ["F", "1a", 0.9827, 0.6569, 0.1475]], "relaxed_in": "r²SCAN+U (U = 1 eV on V)", "starting_structure": "a calculated one from the Materials Project"}, "values": {"neel_temperature_K": 89, "mean_field_temperature_K": 241, "curie_weiss_temperature_K": 151, "model_keeps_the_order": true, "magnon_bandwidth_meV": 229, "fastest_magnon_speed_km_per_s": 4.5, "slowest_magnon_speed_km_per_s": 2.0, "mean_spins_with_what_they_induce_μB": {"V1": 1.0, "V2": 1.0, "V4": 1.0}, "chief_couplings": [{"pair": "V1–V2", "distance_Å": 3.52, "neighbours": 1, "spins": "parallel", "J_meV": 22.9}, {"pair": "V1–V2", "distance_Å": 3.72, "neighbours": 1, "spins": "opposed", "J_meV": 1.1}, {"pair": "V1–V4", "distance_Å": 3.55, "neighbours": 1, "spins": "parallel", "J_meV": 25.3}, {"pair": "V1–V4", "distance_Å": 3.55, "neighbours": 1, "spins": "parallel", "J_meV": 16.5}, {"pair": "V1–V4", "distance_Å": 3.82, "neighbours": 1, "spins": "opposed", "J_meV": 1.1}, {"pair": "V2–V4", "distance_Å": 5.07, "neighbours": 1, "spins": "opposed", "J_meV": -1.0}, {"pair": "V1–V1", "distance_Å": 5.1, "neighbours": 2, "spins": "parallel", "J_meV": 4.5}, {"pair": "V1–V1", "distance_Å": 5.27, "neighbours": 2, "spins": "opposed", "J_meV": -7.6}, {"pair": "V1–V1", "distance_Å": 5.27, "neighbours": 2, "spins": "opposed", "J_meV": -4.8}, {"pair": "V4–V4", "distance_Å": 5.1, "neighbours": 2, "spins": "parallel", "J_meV": -4.2}, {"pair": "V4–V4", "distance_Å": 5.27, "neighbours": 2, "spins": "opposed", "J_meV": 4.7}]}, "ground_state": {"method": "r²SCAN+U", "program": "dft", "energy_above_hull_meV_per_atom": 14, "magnetic_order": "antiferromagnetic"}, "notes_on_the_results": {"notes": ["They are fitted to E = −Σ J e·e over pairs of unit vectors, so a positive J favours parallel spins. There are 16 couplings, out to 5.3 Å, which take in those of longer bonds. Of the couplings, 5 are too small to tell from none, and taken as none. The fit has no separate term for 3 bonds within that reach, the shortest at 5.28 Å, so their couplings are either missing or taken in by others. The fit misses the energies by 0.52 meV per spin, where those energies span 49 meV per spin. With only 8 of the couplings it misses by 1.4, so the others may be standing in for something else, and the results are rough.", "All of one atom's couplings add up to: V1 +96.3, V2 +22.7, V4 +23.9 meV. In such a sum each counts as positive where it favours this order. In the model, parallel spins lie 4.3 meV per spin above this order, with the structure held.", "In the model this order is stable against every small turn, so no spiral, canting or other order lies lower.", "The remaining notes are on the crystal's structure and ground state.", "Another structure of this formula, one from the Materials Project in space group P1 too but with its atoms arranged differently, lies 8 meV per atom below the crystal."]}, "run_times": {"this_property": ["r²SCAN+U single point, 23 runs (spin-polarised): from 14 s (16 atoms, 60 k-points) to 35 s (32 atoms, 30 k-points) on 16 vCPUs, summing to 9.8 min.", "UppASD, classical Heisenberg Monte Carlo temperature scan with the model's ground state and spin waves (6 spins and 22 couplings per cell, supercells of some thousands of spins): 23 s on 16 vCPUs (AMD EPYC).", "Together these used 2.7 vCPU-hours."]}}